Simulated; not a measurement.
{"formula": "CeVO4", "space_group": "I4_1/amd", "property": "refractive index and optical absorption", "method": {"name": "r²SCAN+U by independent particles, moved to HSE06's gap, without excitons, local fields, phonons or spin–orbit coupling", "program": "dft", "known_error": "We have no test on magnets, and in our tests on 54 other crystals with direct gaps over 1.2 eV, it missed the refractive index measured below the gap by 3% on average."}, "notes": ["Spin–orbit coupling, which is left out, splits a partly filled f shell, and may change the gap and this spectrum markedly.", "The onsets share the error of HSE06's gap. We have no test on such magnets, and in our tests on 44 magnetic insulators of 3d metals HSE06 missed the measured gap by 0.7 eV on average.", "The remaining notes are on the crystal's structure and ground state.", "In our tests on UO₂, CeO₂ and CeF₃, the gap in r²SCAN+U was about 1 to 3 eV too narrow (against the measured gaps in Chen and Kaltsoyannis, J. Phys. Chem. C 126, 11426, 2022; Lukens et al., Chemical Science, 2023; and Itoh et al., Journal of Luminescence, 2009).", "r²SCAN+U can choose the wrong magnetic order, or give one to a crystal that really has none."], "caution": "Some of these results are doubtful; see the notes after them.", "values": {"refractive_index_at_long_wavelengths": 2.07, "electronic_permittivity": 4.28, "refractive_index_at_589_nm": 2.2, "refractive_index_at_589_nm_by_polarisation": {"across c": 2.11, "along c": 2.35}, "birefringence_at_long_wavelengths": 0.201, "birefringence_at_589_nm": 0.239, "abbe_number": null, "onset_of_direct_absorption_at_1_per_μm_eV": 2.48, "onset_above_band_gap_eV": 0.43, "onset_of_direct_absorption_at_10_per_μm_eV": 2.71, "direct_absorption_at_589_nm_per_μm": 0.014, "efficiency_of_an_ideal_solar_cell_0.5_μm_thick_by_direct_absorption_percent": 10.4}, "structure": {"origin_choice": 2, "cell": {"a": 7.409, "c": 6.483}, "sites": [["Ce", "4a", 0, 0.75, 0.125], ["V", "4b", 0, 0.25, 0.375], ["O", "16h", 0, 0.0718, 0.2065]], "relaxed_in": "r²SCAN+U (U = 1 eV on Ce and 1 eV on V)", "starting_structure": "a measured one from the Crystallography Open Database"}, "ground_state": {"method": "r²SCAN+U", "program": "dft", "energy_above_hull_meV_per_atom": 0, "magnetic_order": "antiferromagnetic", "kind_of_order_is_decided_in_this_method": false}, "notes_on_the_results": {"notes": ["Every transition is moved up by 1.35 eV, which makes the least direct gap 2.04 eV, as in HSE06. That is also its band gap.", "The transition across r²SCAN+U's least direct gap, at Γ, is forbidden or nearly so: its Kane energy 2|p|²/m is under 0.01 eV. No transition at that point up to 3.0 eV higher has a mean Kane energy of 1 eV.", "Direct absorption that is under 1 per μm, but can still matter in a thick piece, begins at the least direct gap of 2.04 eV.", "Some polarisation reaches 1 per μm at 2.44 eV, and at 2.62 eV all of them do, a spread of 0.18 eV. By axis, it is first reached at 2.44 eV across c and 2.62 eV along c. In between, the strongest absorption falls back to 1.4 per μm, at 2.55 eV.", "Up to 9 eV, the mean ε₂, smoothed, has 5 peaks, of which the lowest in energy and the most prominent are 3.1 at 2.8 eV, 5.2 at 5.9 eV, 4.3 at 6.7 eV and 6.2 at 8.2 eV.", "Light of 589 nm lies above the direct gap, so the index there is the real part of a complex one, which we haven't tested and which can change fast with the wavelength. The mean index rises by 0.2477 from 656 to 486 nm, for an Abbe number of 4.8, which doesn't count, since the crystal absorbs at or near those wavelengths.", "Sunlight (AM1.5G) offers 13.6 mA/cm² above the band gap of 2.04 eV, of which a film 500 nm thick on a mirror, with no reflection at its front, absorbs 6.6. With only the radiative loss of a perfect absorber with that gap, a film's efficiency would be 10.4%. That is as uncertain as the absorption near the edge.", "The shift exceeds the gap that it corrects, so the strength of the absorption near the edge is uncertain. Where that absorption is strong, the index is uncertain too, even at long wavelengths. In a magnet one shift for all transitions is crude, and those within an ion's own shell, which colour many such crystals, are missing. r²SCAN+U misplaces the f levels of Ce, so the transitions from or to them are unreliable.", "The remaining notes are on the crystal's structure and ground state.", "The magnetic order is undecided, since the lowest states are too close to rank with confidence.", "The gap depends on the order: in r²SCAN+U and on the same k-points, another state, with a net moment of 1.0 μB per formula unit, has a gap that is 0.06 eV narrower."]}, "run_times": {"this_property": ["HSE06 single point with band energies (12 atoms, 45 k-points, bands at 4 k-points, spin-polarised): 13 min on 16 vCPUs (AMD EPYC).", "r²SCAN+U single point with independent-particle optics, 2 runs (12 atoms, 6×6×6 k-mesh, spin-polarised): 67 s (1 k-point for the optics, 51 empty bands) and 12 min (72 empty bands) on 4 vCPUs (AMD EPYC).", "Together these used 4.2 vCPU-hours."]}}